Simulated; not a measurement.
{"formula": "C6H7N3OS", "space_group": "P-1", "property": "electric field gradients and quadrupole couplings", "method": {"name": "r²SCAN+rVV10", "program": "dft", "known_error": "In our tests on 74 crystals, 83 quadrupole couplings of various elements lay typically 10% from the measured ones, and within 25% four times in five, though small ones can be far off."}, "notes": ["The gradients are for atoms at rest. Vzz is the tensor's principal value of largest size. A coupling is the size of eQVzz/h, for the isotope's tabulated quadrupole moment Q (Stone, IAEA, INDC(NDS)-0833, 2021). A site's number counts its element's sites in the structure's order.", "Our tests had no ²H, and no ¹⁴N in a molecule. Where water or a CH₃, NH₃ or NH₄ group turns, a measured coupling is an average, and can be far smaller.", "The remaining notes are on the crystal's structure and ground state.", "In a crystal of molecules, the gap in r²SCAN+rVV10 was typically 35 to 45% narrower than by G₀W₀ in our tests."], "caution": "Some of these results are doubtful; see the notes after them.", "values": {"sites": {"C1": {"Vzz_1e21_V_per_m2": -3.65, "asymmetry": 0.88}, "C2": {"Vzz_1e21_V_per_m2": 4.58, "asymmetry": 0.12}, "C3": {"Vzz_1e21_V_per_m2": 2.34, "asymmetry": 0.15}, "C4": {"Vzz_1e21_V_per_m2": 1.32, "asymmetry": 0.87}, "C5": {"Vzz_1e21_V_per_m2": -2.63, "asymmetry": 0.78}, "C6": {"Vzz_1e21_V_per_m2": 3.07, "asymmetry": 0.32}, "H1": {"Vzz_1e21_V_per_m2": 2.81, "asymmetry": 0.02, "isotope": "2H", "quadrupole_coupling_size_MHz": 0.194, "highest_NQR_line_MHz": 0.146}, "H2": {"Vzz_1e21_V_per_m2": 2.77, "asymmetry": 0.06, "isotope": "2H", "quadrupole_coupling_size_MHz": 0.191, "highest_NQR_line_MHz": 0.147}, "H3": {"Vzz_1e21_V_per_m2": 2.87, "asymmetry": 0.06, "isotope": "2H", "quadrupole_coupling_size_MHz": 0.198, "highest_NQR_line_MHz": 0.152}, "H4": {"Vzz_1e21_V_per_m2": 2.75, "asymmetry": 0.14, "isotope": "2H", "quadrupole_coupling_size_MHz": 0.19, "highest_NQR_line_MHz": 0.149}, "H5": {"Vzz_1e21_V_per_m2": 3.28, "asymmetry": 0.18, "isotope": "2H", "quadrupole_coupling_size_MHz": 0.227, "highest_NQR_line_MHz": 0.18}, "H6": {"Vzz_1e21_V_per_m2": 3.39, "asymmetry": 0.16, "isotope": "2H", "quadrupole_coupling_size_MHz": 0.234, "highest_NQR_line_MHz": 0.185}, "H7": {"Vzz_1e21_V_per_m2": 2.91, "asymmetry": 0.23, "isotope": "2H", "quadrupole_coupling_size_MHz": 0.201, "highest_NQR_line_MHz": 0.162}, "O": {"Vzz_1e21_V_per_m2": -13.6, "asymmetry": 0.58, "isotope": "17O", "quadrupole_coupling_size_MHz": 8.44, "highest_NQR_line_MHz": 2.39}, "N1": {"Vzz_1e21_V_per_m2": 3.06, "asymmetry": 0.98, "isotope": "14N", "quadrupole_coupling_size_MHz": 1.51, "highest_NQR_line_MHz": 1.5}, "N2": {"Vzz_1e21_V_per_m2": -11.7, "asymmetry": 0.75, "Vzz_axis": "at 61° to the line to its nearest atom, an H", "isotope": "14N", "quadrupole_coupling_size_MHz": 5.8, "highest_NQR_line_MHz": 5.44}, "N3": {"Vzz_1e21_V_per_m2": -8.41, "asymmetry": 0.85, "Vzz_axis": "at 89° to the line to its nearest atom, an H", "isotope": "14N", "quadrupole_coupling_size_MHz": 4.16, "highest_NQR_line_MHz": 4.0}, "S": {"Vzz_1e21_V_per_m2": 20.3, "asymmetry": 0.73, "isotope": "33S", "quadrupole_coupling_size_MHz": 34.1, "highest_NQR_line_MHz": 18.5}}}, "structure": {"cell": {"a": 6.814, "b": 7.404, "c": 7.681, "alpha": 89.92, "beta": 65.12, "gamma": 73.35}, "sites": [["C", "2i", -0.0147, 0.1217, 0.2319], ["C", "2i", 0.0492, 0.551, 0.7508], ["C", "2i", 0.048, 0.2693, 0.1406], ["C", "2i", 0.201, 0.5187, 0.5556], ["C", "2i", 0.2535, 0.6761, 0.4598], ["C", "2i", 0.296, 0.3158, 0.4654], ["H", "2i", -0.0059, 0.5701, 0.1833], ["H", "2i", 0.0474, -0.0232, 0.1614], ["H", "2i", 0.1689, 0.2448, -0.0103], ["H", "2i", 0.2054, 0.9621, 0.5201], ["H", "2i", 0.4133, 0.9998, 0.7114], ["H", "2i", 0.4405, 0.0361, 0.1648], ["H", "2i", 0.4936, 0.3768, 0.2002], ["O", "2i", 0.2365, 0.1905, 0.5644], ["N", "2i", 0.1588, 0.8473, 0.5788], ["N", "2i", 0.4446, 0.9181, 0.8099], ["N", "2i", 0.4496, 0.2712, 0.2796], ["S", "2i", 0.4097, 0.679, 0.2212]], "relaxed_in": "r²SCAN+rVV10", "starting_structure": "a measured one from the Crystallography Open Database"}, "ground_state": {"method": "r²SCAN+rVV10", "program": "dft", "energy_above_hull_meV_per_atom": 210, "magnetic_order": "none"}, "notes_on_the_results": {"notes": ["By Löwdin's projections, N1's p orbital along the axis of Vzz holds 1.18 electrons, and the two across it 1.38 each on average; N2's p orbital along the axis of Vzz holds 1.77 electrons, and the two across it 1.17 each on average; N3's p orbital along the axis of Vzz holds 1.59 electrons, and the two across it 1.18 each on average. These counts move charge from anions to cations, so they compare only between sites with like neighbours, and to about 0.03 electron. In our tests such counts followed large changes of a gradient, but not always those of about 10%.", "Where the asymmetry is near 1, Vzz's sign and axis say little.", "The remaining notes are on the crystal's structure and ground state.", "Its volume ends 5% smaller than in the measured structure from which it began. The calculation leaves out thermal and zero-point expansion."]}, "run_times": {"this_property": ["r²SCAN+rVV10 single point with electric field gradients (36 atoms, 120 k-points): 19 s on 16 vCPUs (AMD EPYC).", "r²SCAN+rVV10 single point (36 atoms, 120 k-points): 20 s on 16 vCPUs (AMD EPYC).", "Together these used 10 vCPU-minutes."]}}